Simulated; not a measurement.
{"formula": "GdFe3(BO3)4", "space_group": "R32", "property": "relaxed structure and ground state", "method": {"name": "PBE", "program": "dft", "in_general": "The crystal is relaxed with density functional theory in a plane-wave PAW code, using PBE, a GGA functional, with spin. DFT starts from a learned potential's guess (PET-MAD or PET-OMat) where that lies near the starting structure, and from the starting structure too where the guess goes far. A few collinear magnetic orders are tried wherever a moment survives, and the relaxation keeps the starting symmetry unless such an order lowers it. All this is at 0 K, for perfectly ordered crystals, without zero-point energy, spin–orbit coupling, a Hubbard U or long-range dispersion forces."}, "structure": {"cell": {"a": 9.639, "c": 7.692}, "sites": [["Gd", "3a", 0, 0, 0], ["Fe", "9d", 0.5481, 0, 0], ["B", "3b", 0, 0, 0.5], ["B", "9e", 0.4496, 0, 0.5], ["O", "9e", 0.5931, 0, 0.5], ["O", "9e", 0.8562, 0, 0.5], ["O", "18f", 0.023, 0.2104, 0.1825]], "relaxed_in": "PBE", "starting_structure": "a measured one from the Crystallography Open Database", "before_relaxation": {"space_group": "R32", "cell": {"a": 9.52, "c": 7.544}, "sites": [["Gd", "3a", 0, 0, 0], ["Fe", "9d", 0.5499, 0, 0], ["B", "3b", 0, 0, 0.5], ["B", "9e", 0.4474, 0, 0.5], ["O", "9e", 0.5913, 0, 0.5], ["O", "9e", 0.8558, 0, 0.5], ["O", "18f", 0.0254, 0.2125, 0.1824]]}}, "values": {"volume_Å3_per_atom": 10.32, "density_g_per_cm3": 4.51, "formation_energy_eV_per_atom": -2.082, "band_gap_eV": 1.03, "least_direct_gap_eV": 1.07, "magnetic_order": "antiferromagnetic", "net_spin_moment_μB_per_formula_unit": 0.0, "largest_atomic_spin_moment_μB": 6.82}, "measured": ["Measured at 297 K: a = 9.520 Å and c = 7.544 Å (Klimin et al., Acta Crystallographica B, 2005; COD 2100206). The relaxed volume is 4.5% larger. In the measured cell, the relaxed fractional coordinates put every atom within 0.03 Å of its measured place."], "notes_on_the_results": {"notes": ["Relaxed GdFe₃(BO₃)₄: space group R32, 20 atoms in the primitive cell, 10.32 Å³ per atom, 4.51 g/cm³", "Neighbours: Gd has 6 O at 2.38 Å [distorted GdO₆ trigonal prism; 6 more O at 3.19 Å]. Fe has 6 O (2 at 1.99, 2 at 2.05 and 2 at 2.06 Å) [FeO₆ octahedron, angles 76 to 102°]. B1 and B2 have 3 O at 1.38 to 1.39 Å. O1 and O2 have 1 B at 1.38 to 1.39 Å and 2 Fe at 2.05 to 2.06 Å. O3 has 1 B at 1.38 Å, 1 Fe at 1.99 Å (B–O–Fe 131°) and 1 Gd at 2.38 Å. The shortest Fe–Fe distance is 3.24 Å and Gd–Fe 3.81 Å.", "Formation energy: −2.082 eV per atom, from hcp Gd (space group P6_3/mmc, antiferromagnetic in PBE, unlike the real metal), ferromagnetic bcc Fe (space group Im-3m), α-rhombohedral B (space group R-3m) and O₂ molecules.", "Magnetism: antiferromagnetic, with no net moment. Fe spins are opposed in all of the Fe–Fe pairs at 3.24 Å and in all at 4.41 Å. Gd spins are opposed in all of the Gd–Gd pairs at 6.13 Å and in none at 7.57 Å. The spins form alternating (001) layers, 2.6 Å apart. The moments within atomic spheres, whose radii are about 0.4 of each atom's shortest bond and so grow with it, are Gd ±6.82, Fe ±3.78, O3 ±0.07 μB.", "This is the lowest state found from ten collinear starts. On the structure relaxed from parallel spins, rougher runs with fewer k-points give the states these energies in meV per Gd or Fe atom, by the share of pairs that are opposed: this order (all of Fe–Fe at 3.23 Å, all at 4.42 Å and all of Fe–Gd at 3.82 Å), −62; all of Fe–Fe at 3.23 Å, all at 4.42 Å and none of Fe–Gd at 3.82 Å, −59; all of Fe–Fe at 3.23 Å, 1/3 at 4.42 Å and 2/3 of Fe–Gd at 3.82 Å, −57; Fe opposed to Gd (none of Fe–Fe at 3.23 Å, none at 4.42 Å and all of Fe–Gd at 3.82 Å), −3.8; parallel, 0. With each relaxed and with the full k-points, this state lies 64 meV per Gd or Fe atom below parallel spins. The list leaves out further states, from −48 up.", "Band gap (PBE): 1.03 eV, indirect. The least direct gap is 1.07 eV. That is in the zone of the magnetic cell, which is twice as large as the crystal's primitive cell and folds its bands."]}, "run_times": {"this_calculation": ["PBE single point, 8 runs (spin-polarised): from 12 s (20 atoms, 54 k-points) to 43 s (20 atoms, 6×6×6 k-mesh) on 4 vCPUs, summing to 2.9 min.", "PBE single point, 5 runs (40 atoms, spin-polarised): from 9 s to 23 s (both of those: 32 k-points, light settings) on 16 vCPUs, summing to 79 s.", "PBE relaxation, 2 runs (spin-polarised): 12 s (40 atoms, 3×3×3 k-mesh, 6 steps) and 18 s (20 atoms, 100 k-points, 7 steps) on 16 vCPUs (AMD EPYC).", "PBE single point with band energies, 2 runs (40 atoms, 108 k-points, spin-polarised): 75 s (bands at 43 k-points) and 76 s (bands at 48 k-points) on 16 vCPUs (AMD EPYC).", "Together these used 81 vCPU-minutes."]}}